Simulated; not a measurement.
{"formula": "SrZn2Ti2O7", "space_group": "Imm2", "property": "shifts of the vibrations at Γ with pressure", "method": {"name": "harmonic modes at Γ, from force constants by perturbation theory in r²SCAN, in cells with 2% less and more volume, with the shape and atoms relaxed", "program": "The DFT code, with our own scripts for the modes and their slopes", "known_error": "In our tests on 14 insulators without moments, half of 62 measured slopes, all under 10 cm⁻¹ per GPa, were met within 0.4, and nine in ten within 1.1."}, "notes": ["A Grüneisen parameter is −d ln ν/d ln V, and a slope is that times the frequency over the bulk modulus, both at zero pressure and 0 K.", "In our tests, two codes' Grüneisen parameters differed by up to 0.15 for lines above 170 cm⁻¹, and mostly by up to 0.4 for those from 90 to 150, and none under 90 was compared. For a line near 90 cm⁻¹ that pressure softens fast, they were −5.9 and −4.4.", "Polar modes are taken at their transverse frequencies.", "The remaining notes are on the crystal's structure and ground state.", "The gap in r²SCAN is typically 20 to 30% too narrow, by our tests."], "structure": {"cell": {"a": 3.667, "b": 16.133, "c": 4.933}, "sites": [["Sr", "2a", 0, 0, 0], ["Zn", "4d", 0, 0.2736, 0.4591], ["Ti", "4d", 0, 0.3876, 0.9656], ["O", "2b", 0, 0.5, 0.8488], ["O", "4d", 0, 0.1179, 0.3637], ["O", "4d", 0, 0.2668, 0.8646], ["O", "4d", 0, 0.3928, 0.3286]], "relaxed_in": "r²SCAN", "starting_structure": "a calculated one from the Alexandria database"}, "values": {"highest_mode_slope_cm-1_per_GPa": 4.5, "highest_mode_gruneisen_parameter": 0.66, "least_gruneisen_parameter_of_modes_from_50_cm-1": 0.1, "modes": [{"frequency_cm-1": 112, "symmetry": "A1", "allowed_in": "Raman and infrared", "gruneisen_parameter": 0.8, "slope_cm-1_per_GPa": 0.9, "kinetic_energy_and_motion": "Zn 59%, Sr 24%"}, {"frequency_cm-1": 118, "symmetry": "B1", "allowed_in": "Raman and infrared", "gruneisen_parameter": 0.1, "slope_cm-1_per_GPa": 0.1, "kinetic_energy_and_motion": "Zn 51%, Sr 34%"}, {"frequency_cm-1": 126, "symmetry": "A2", "allowed_in": "Raman", "gruneisen_parameter": 0.3, "slope_cm-1_per_GPa": 0.3, "kinetic_energy_and_motion": "Zn 44%, Ti 41%"}, {"frequency_cm-1": 129, "symmetry": "B2", "allowed_in": "Raman and infrared", "gruneisen_parameter": 1.7, "slope_cm-1_per_GPa": 2.0, "kinetic_energy_and_motion": "O 44%, Ti 33%, Sr 18%"}, {"frequency_cm-1": 142, "symmetry": "A1", "allowed_in": "Raman and infrared", "gruneisen_parameter": 1.5, "slope_cm-1_per_GPa": 1.9, "kinetic_energy_and_motion": "Zn 69%, Sr 25%"}, {"frequency_cm-1": 161, "symmetry": "A2", "allowed_in": "Raman", "gruneisen_parameter": 1.2, "slope_cm-1_per_GPa": 1.7, "kinetic_energy_and_motion": "Zn 46%, Ti 37%, O 17%"}, {"frequency_cm-1": 162, "symmetry": "B2", "allowed_in": "Raman and infrared", "gruneisen_parameter": 1.7, "slope_cm-1_per_GPa": 2.6, "kinetic_energy_and_motion": "Sr 56%, Zn 22%"}, {"frequency_cm-1": 169, "symmetry": "B1", "allowed_in": "Raman and infrared", "gruneisen_parameter": 1.6, "slope_cm-1_per_GPa": 2.5, "kinetic_energy_and_motion": "Ti 44%, Sr 43%"}, {"frequency_cm-1": 173, "symmetry": "B2", "allowed_in": "Raman and infrared", "gruneisen_parameter": 2.09, "slope_cm-1_per_GPa": 3.3, "kinetic_energy_and_motion": "O 44%, Zn 44%"}, {"frequency_cm-1": 174, "symmetry": "A1", "allowed_in": "Raman and infrared", "gruneisen_parameter": 1.61, "slope_cm-1_per_GPa": 2.6, "kinetic_energy_and_motion": "O 39%, Sr 25%, Zn 20%"}, {"frequency_cm-1": 207, "symmetry": "B2", "allowed_in": "Raman and infrared", "gruneisen_parameter": 0.84, "slope_cm-1_per_GPa": 1.6, "kinetic_energy_and_motion": "Zn 78%"}, {"frequency_cm-1": 247, "symmetry": "A1", "allowed_in": "Raman and infrared", "gruneisen_parameter": 0.76, "slope_cm-1_per_GPa": 1.7, "kinetic_energy_and_motion": "O 60%, Ti 32%"}, {"frequency_cm-1": 296, "symmetry": "B1", "allowed_in": "Raman and infrared", "gruneisen_parameter": 0.65, "slope_cm-1_per_GPa": 1.8, "kinetic_energy_and_motion": "O 91%"}, {"frequency_cm-1": 298, "symmetry": "A2", "allowed_in": "Raman", "gruneisen_parameter": 0.84, "slope_cm-1_per_GPa": 2.3, "kinetic_energy_and_motion": "O 84%"}, {"frequency_cm-1": 308, "symmetry": "A1", "allowed_in": "Raman and infrared", "gruneisen_parameter": 0.55, "slope_cm-1_per_GPa": 1.5, "kinetic_energy_and_motion": "O 94%"}, {"frequency_cm-1": 318, "symmetry": "B1", "allowed_in": "Raman and infrared", "gruneisen_parameter": 0.98, "slope_cm-1_per_GPa": 2.9, "kinetic_energy_and_motion": "O 79%"}, {"frequency_cm-1": 321, "symmetry": "B2", "allowed_in": "Raman and infrared", "gruneisen_parameter": 0.42, "slope_cm-1_per_GPa": 1.2, "kinetic_energy_and_motion": "Ti 50%, O 41%"}, {"frequency_cm-1": 324, "symmetry": "A1", "allowed_in": "Raman and infrared", "gruneisen_parameter": 1.19, "slope_cm-1_per_GPa": 3.5, "kinetic_energy_and_motion": "O 82%"}, {"frequency_cm-1": 361, "symmetry": "B2", "allowed_in": "Raman and infrared", "gruneisen_parameter": 1.21, "slope_cm-1_per_GPa": 4.0, "kinetic_energy_and_motion": "O 86%"}, {"frequency_cm-1": 367, "symmetry": "A1", "allowed_in": "Raman and infrared", "gruneisen_parameter": 1.4, "slope_cm-1_per_GPa": 4.7, "kinetic_energy_and_motion": "O 82%"}, {"frequency_cm-1": 399, "symmetry": "B2", "allowed_in": "Raman and infrared", "gruneisen_parameter": 1.25, "slope_cm-1_per_GPa": 4.6, "kinetic_energy_and_motion": "O 73%, Ti 21%"}, {"frequency_cm-1": 433, "symmetry": "A1", "allowed_in": "Raman and infrared", "gruneisen_parameter": 0.41, "slope_cm-1_per_GPa": 1.6, "kinetic_energy_and_motion": "O 87%"}, {"frequency_cm-1": 456, "symmetry": "A2", "allowed_in": "Raman", "gruneisen_parameter": 2.19, "slope_cm-1_per_GPa": 9.2, "kinetic_energy_and_motion": "O 89%; stretches Ti–O"}, {"frequency_cm-1": 462, "symmetry": "B1", "allowed_in": "Raman and infrared", "gruneisen_parameter": 1.62, "slope_cm-1_per_GPa": 6.9, "kinetic_energy_and_motion": "O 92%"}, {"frequency_cm-1": 477, "symmetry": "A1", "allowed_in": "Raman and infrared", "gruneisen_parameter": 0.27, "slope_cm-1_per_GPa": 1.2, "kinetic_energy_and_motion": "O 74%, Ti 26%"}, {"frequency_cm-1": 483, "symmetry": "B2", "allowed_in": "Raman and infrared", "gruneisen_parameter": 0.58, "slope_cm-1_per_GPa": 2.6, "kinetic_energy_and_motion": "O 94%"}, {"frequency_cm-1": 511, "symmetry": "B2", "allowed_in": "Raman and infrared", "gruneisen_parameter": 0.74, "slope_cm-1_per_GPa": 3.5, "kinetic_energy_and_motion": "O 97%; stretches Ti–O"}, {"frequency_cm-1": 571, "symmetry": "A1", "allowed_in": "Raman and infrared", "gruneisen_parameter": 0.88, "slope_cm-1_per_GPa": 4.6, "kinetic_energy_and_motion": "O 60%, Ti 39%; stretches Ti–O"}, {"frequency_cm-1": 580, "symmetry": "B1", "allowed_in": "Raman and infrared", "gruneisen_parameter": 1.05, "slope_cm-1_per_GPa": 5.6, "kinetic_energy_and_motion": "O 96%; stretches Ti–O"}, {"frequency_cm-1": 581, "symmetry": "A2", "allowed_in": "Raman", "gruneisen_parameter": 1.31, "slope_cm-1_per_GPa": 7.0, "kinetic_energy_and_motion": "O 96%; stretches Ti–O"}, {"frequency_cm-1": 679, "symmetry": "B2", "allowed_in": "Raman and infrared", "gruneisen_parameter": 0.54, "slope_cm-1_per_GPa": 3.4, "kinetic_energy_and_motion": "O 76%, Ti 23%; stretches Ti–O"}, {"frequency_cm-1": 712, "symmetry": "A1", "allowed_in": "Raman and infrared", "gruneisen_parameter": 0.2, "slope_cm-1_per_GPa": 1.3, "kinetic_energy_and_motion": "O 78%, Ti 22%; stretches Ti–O"}, {"frequency_cm-1": 746, "symmetry": "B2", "allowed_in": "Raman and infrared", "gruneisen_parameter": 0.66, "slope_cm-1_per_GPa": 4.5, "kinetic_energy_and_motion": "O 93%; stretches Ti–O"}], "bulk_modulus_GPa": 109, "percent_change_of_axes_for_1_percent_of_volume": {"a": 0.21, "b": 0.03, "c": 0.75}}, "ground_state": {"method": "r²SCAN", "program": "dft", "energy_above_hull_meV_per_atom": 56, "magnetic_order": "none"}, "notes_on_the_results": {"notes": ["A separate calculation of its harmonic spectrum, by frozen waves, found no imaginary mode at its own wavevectors."]}, "run_times": {"this_property": ["r²SCAN relaxation in a fixed cell, 8 runs (12 atoms, 288 k-points): from 14 s (2 steps) to 72 s (6 steps) on 16 vCPUs (Intel Xeon), summing to 3.8 min.", "r²SCAN DFPT Γ-point phonons with their ground state, 3 runs (12 atoms, 72 k-points): 37 to 40 s each on 16 vCPUs (Intel Xeon), summing to 1.9 min.", "Together these used 91 vCPU-minutes."]}}